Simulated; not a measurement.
{"material": "RhPb on GaN(0001)", "family": "contacts to nitride semiconductors", "design": {"semiconductor": "GaN", "face": "(0001)", "contact": "RhPb"}, "name": "RhPb on GaN(0001)", "semiconductor": "GaN", "semiconductor_face": "(0001)", "contact": "RhPb", "contact_structure": "relaxed from COD 1537877", "contact_space_group": "P6/mmm", "spin": "none, so any magnetic order is left out", "terminating_element": null, "segregated_element": null, "method": "Periodic cells of alternating semiconductor and contact, each with two interfaces and its own orientation of the contact, which takes the strain. The learned potential PET-MAD chose each cell's endings and arrangement. Our DFT code then relaxed all but the semiconductor's middle in r²SCAN (PAW, 480 eV). A barrier joins r²SCAN's Fermi level to the bulk's HSE06 band edges through the electrostatic potential in that middle, with spin–orbit coupling in the valence edge. It is the named face's, and the interface energy is the mean of that face's and the opposite one's. The interface energy is against the bulk semiconductor and the strained contact, whose strain energy is the learned potential's, at the chemical potentials given, which are in the middle of any range that is left free, and against the pure element for any added atoms. That with no reservoir has each cell at the potentials that favour it least, of those that the two crystals allow. A relaxation has settled once its forces are under 0.12 eV/Å and the next step promises under 0.03 eV, or once they are under 0.35 eV/Å and two steps have gained under 0.03 eV.", "check_against_measurements": {"summary": "This method failed its comparison with measurements on such contacts. Against published electron barriers of 13 contacts on GaN and AlN, it was 1.16 eV off (root mean square), though studies of n-type and p-type layers differ by more than that among themselves. Within one study, the difference between two contacts was 1.00 eV off, which is worse than the 0.42 eV of predicting none. AlGaN₂, BN, most compounds and interface energies are unchecked. That comparison came before the search was made to favour stoichiometric faces, and a rerun of most of its cases was still worse than predicting none. The calculated gaps of GaN and AlN are 3.15 and 5.61 eV, against a measured 3.43 (Liu et al., MRS Proceedings) and 6.02 (Physical Review B 82, 075208, 2010). So these values are this method's, and aren't known to be a real contact's.", "properties": {}}, "notes": ["with one cell, the barrier is that of the arrangement found, and another search could give a different one", "on this polar face the barrier is rough, as the potential's slope in the semiconductor's middle is followed in a straight line to the face", "every interface is clean and at 0 K; the search lets the outer 3 to 4 Å of each crystal mix, which for a reactive metal can take up most or all of the contact, as that may be only 11 Å thick", "the search is short and can miss the lowest arrangement, and the barriers have no image lowering or band bending", "the k-mesh is shifted to leave out the zone's centre, so states at a band's very edge aren't sampled; a negative barrier means that the Fermi level lies in the band, and its size is rough", "VASP supplied the band edges' small steps from the k-mesh to the true extrema, and the spin–orbit shift", "in choosing the cells, any more or less N than a stoichiometric face has was priced at whichever end of the semiconductor's range of chemical potentials favours it least", "the search could add or remove outer atoms, so the element that meets the contact needn't be the one that usually ends this face"], "electron_barrier_eV": 0.56, "hole_barrier_eV": 2.59, "hse06_band_gap_eV": 3.15, "interface_energy_J_per_m2": 1.07, "interface_energy_with_no_reservoir_J_per_m2": 1.47, "values_are": "means over the cells", "cells_without_a_result": 0, "barrier_standard_error_eV": 0.27, "barrier_standard_error_is": "from the 0.27 eV by which such a contact's cells usually scatter", "chemical_potentials_against_the_elements_eV": {"Ga": -0.65, "N": -0.65, "Rh": -0.15, "Pb": -0.15}, "cells": [{"contact_face": "(0001)", "contact_strains_percent": [-3.2, -3.2], "area_angstrom2": 26.4, "formula": "Ga26N24Pb9Rh9", "electron_barrier_eV": 0.56, "hole_barrier_eV": 2.59, "interface_energy_J_per_m2": 1.07, "rough_electron_barrier_at_the_opposite_face_eV": 1.76, "k_mesh": [6, 6, 1], "largest_force_eV_per_angstrom": 0.049, "relaxation_settled": true, "thickest_mixed_layer_angstrom": 0.0, "contact_atoms": 18, "contact_atoms_over_3.6_angstrom_from_the_semiconductors": 12, "structure_from_the_learned_potential": {"lattice_angstrom": [[0.0, 5.523, 0.0], [-4.783, -2.761, 0.0], [-1.581, -2.766, 36.695]], "species": ["Pb", "Pb", "Rh", "Rh", "Rh", "Pb", "Ga", "Ga", "N", "N", "N", "Ga", "Ga", "Ga", "N", "N", "N", "Ga", "Ga", "Ga", "N", "N", "N", "Ga", "Ga", "Ga", "N", "N", "N", "Ga", "Ga", "Ga", "N", "N", "N", "Ga", "Ga", "Ga", "N", "N", "N", "Ga", "Ga", "Ga", "N", "N", "N", "Ga", "Ga", "Ga", "Ga", "N", "N", "N", "Ga", "Ga", "Pb", "Pb", "Rh", "Rh", "Rh", "Pb", "Pb", "Pb", "Rh", "Rh", "Rh", "Pb"], "cartesian_positions_angstrom": [[-4.776, -0.925, -14.12], [-3.183, 1.837, -14.12], [-3.984, 0.457, -11.787], [-1.59, 1.832, -11.788], [-3.977, 3.219, -11.789], [-1.59, 4.598, -11.479], [-3.185, 1.836, -9.93], [-4.777, -0.927, -9.93], [-3.186, 1.84, -8.06], [-4.78, -0.92, -8.06], [-1.592, 4.602, -8.145], [-0.055, 5.489, -7.459], [-1.592, 2.828, -7.46], [-3.128, -0.033, -7.459], [-3.188, 0.001, -5.507], [0.002, 0.001, -5.507], [-1.593, 2.76, -5.508], [0.001, 1.842, -4.871], [-1.593, -0.92, -4.866], [-3.187, 1.841, -4.871], [0.0, 1.841, -2.917], [-1.594, -0.92, -2.917], [-3.188, 1.841, -2.917], [-3.188, 0.0, -2.277], [0.0, 0.0, -2.277], [-1.594, 2.761, -2.277], [-3.188, 0.0, -0.32], [0.0, 0.0, -0.32], [-1.594, 2.761, -0.32], [0.0, 1.841, 0.32], [-1.594, -0.92, 0.32], [-3.188, 1.841, 0.32], [0.0, 1.841, 2.277], [-1.594, -0.92, 2.277], [-3.188, 1.841, 2.277], [-3.188, 0.0, 2.917], [0.0, 0.0, 2.917], [-1.594, 2.761, 2.917], [-3.19, 0.001, 4.892], [0.0, -0.002, 4.892], [-1.596, 2.76, 4.892], [-0.001, 1.84, 5.488], [-1.595, -0.921, 5.489], [-3.189, 1.841, 5.499], [-0.003, 1.84, 7.475], [-1.597, -0.922, 7.476], [-3.191, 1.839, 7.5], [-3.191, -0.013, 8.066], [-0.013, 0.006, 8.066], [-1.587, 2.766, 8.066], [-3.195, 1.839, 10.494], [-0.013, 0.004, 10.082], [-3.194, -0.01, 10.082], [-1.593, 2.764, 10.084], [-1.599, -0.921, 10.738], [-0.006, 1.841, 10.739], [-1.57, 4.594, 13.471], [-4.76, -0.928, 13.472], [-0.77, 0.452, 15.724], [-0.783, 3.214, 15.721], [-3.167, -0.916, 15.722], [-3.167, 1.836, 15.723], [-1.573, 4.595, 18.009], [-4.762, -0.927, 18.009], [-0.781, 3.214, 20.287], [-3.17, -0.924, 20.289], [-0.776, 0.452, 20.29], [-3.17, 1.833, 20.316]]}, "structure_relaxed_in_r2scan": {"lattice_angstrom": [[0.0, 5.523, 0.0], [-4.783, -2.761, 0.0], [-1.584, -2.763, 36.566]], "species": ["Pb", "Pb", "Rh", "Rh", "Rh", "Pb", "Ga", "Ga", "N", "N", "N", "Ga", "Ga", "Ga", "N", "N", "N", "Ga", "Ga", "Ga", "N", "N", "N", "Ga", "Ga", "Ga", "N", "N", "N", "Ga", "Ga", "Ga", "N", "N", "N", "Ga", "Ga", "Ga", "N", "N", "N", "Ga", "Ga", "Ga", "N", "N", "N", "Ga", "Ga", "Ga", "Ga", "N", "N", "N", "Ga", "Ga", "Pb", "Pb", "Rh", "Rh", "Rh", "Pb", "Pb", "Pb", "Rh", "Rh", "Rh", "Pb"], "cartesian_positions_angstrom": [[-4.779, -0.917, -14.114], [-3.19, 1.836, -14.114], [-3.981, 0.458, -11.789], [-1.594, 1.845, -11.782], [-3.989, 3.219, -11.782], [-1.594, 4.602, -11.499], [-3.191, 1.836, -9.941], [-4.78, -0.916, -9.941], [-3.189, 1.841, -8.064], [-4.783, -0.92, -8.064], [-1.595, 4.602, -8.14], [-0.056, 5.49, -7.466], [-1.595, 2.826, -7.466], [-3.133, -0.032, -7.465], [-3.19, 0.001, -5.504], [0.001, 0.001, -5.505], [-1.594, 2.759, -5.505], [-0.0, 1.841, -4.876], [-1.594, -0.921, -4.873], [-3.189, 1.841, -4.876], [0.0, 1.841, -2.917], [-1.594, -0.92, -2.917], [-3.188, 1.841, -2.917], [-3.188, 0.0, -2.277], [0.0, 0.0, -2.277], [-1.594, 2.761, -2.277], [-3.188, 0.0, -0.32], [0.0, 0.0, -0.32], [-1.594, 2.761, -0.32], [0.0, 1.841, 0.32], [-1.594, -0.92, 0.32], [-3.188, 1.841, 0.32], [0.0, 1.841, 2.277], [-1.594, -0.92, 2.277], [-3.188, 1.841, 2.277], [-3.188, 0.0, 2.917], [0.0, 0.0, 2.917], [-1.594, 2.761, 2.917], [-3.188, -0.002, 4.877], [-0.001, 0.001, 4.877], [-1.593, 2.762, 4.877], [0.0, 1.841, 5.508], [-1.594, -0.921, 5.508], [-3.188, 1.84, 5.499], [0.001, 1.84, 7.472], [-1.594, -0.921, 7.472], [-3.187, 1.84, 7.454], [-3.188, 0.01, 8.095], [0.011, -0.006, 8.094], [-1.602, 2.756, 8.095], [-3.187, 1.839, 10.843], [0.014, -0.007, 10.059], [-3.186, 0.011, 10.061], [-1.603, 2.754, 10.062], [-1.591, -0.921, 10.652], [0.002, 1.839, 10.652], [-1.58, 4.604, 13.376], [-4.772, -0.926, 13.376], [-0.769, 0.448, 15.605], [-0.802, 3.209, 15.615], [-3.177, -0.904, 15.616], [-3.176, 1.838, 15.553], [-1.58, 4.604, 17.899], [-4.774, -0.927, 17.899], [-0.808, 3.206, 20.187], [-3.178, -0.897, 20.188], [-0.764, 0.445, 20.181], [-3.177, 1.838, 20.178]]}}], "notes_on_the_results": {"notes": ["the search could add or remove atoms at the chemical potentials given, as if from a reservoir, and the interface energy includes what that gained; had the two crystals been their only source, with pure elements left over, the same cells would give 1.47 J/m², or less if those elements reacted in turn"]}, "run_times": ["structure search with the learned potential PET-MAD (68 atoms): 274 s on 16 vCPUs (Intel Xeon).", "r²SCAN relaxation in our DFT code (68 atoms): 318 s on 16 vCPUs (Intel Xeon).", "r²SCAN single point in our DFT code (68 atoms): 225 s on 16 vCPUs (Intel Xeon)."]}